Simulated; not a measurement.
{"formula": "Yb2Pd(BO3)2", "space_group": "P-1", "property": "a calculation that gave no result", "of": {"calculation": "the analysis of the Fermi level"}, "method": {"name": "the analysis of the Fermi level, for the crystal as relaxed in r²SCAN", "program": "dft"}, "notes": ["The remaining notes are on the crystal's structure and ground state.", "r²SCAN binds trivalent Yb too weakly, by about 0.6 eV for each Yb atom beyond its usual error, and divalent YbCl₂ by 0.4, in our tests against measurement. It also puts Yb's filled 4f levels too high, which narrows the gap of a compound of divalent Yb or closes it.", "r²SCAN can give a metal moments that are too large, or that the real one lacks, and can choose the wrong order."], "caution": "The crystal's structure or ground state is in some doubt; see the notes after the results.", "structure": {"cell": {"a": 4.658, "b": 5.717, "c": 5.943, "alpha": 62.99, "beta": 71.42, "gamma": 67.31}, "sites": [["Yb", "2i", 0.2153, 0.3246, 0.2857], ["Pd", "1a", 0, 0, 0], ["B", "2i", 0.4857, 0.7195, 0.263], ["O", "2i", 0.1766, 0.704, 0.3548], ["O", "2i", 0.3091, 0.4633, 0.8481], ["O", "2i", 0.4335, 0.0924, 0.705]], "relaxed_in": "r²SCAN", "starting_structure": "a calculated one from the Alexandria database"}, "ground_state": {"method": "r²SCAN", "program": "dft", "energy_above_hull_meV_per_atom": 226, "magnetic_order": "antiferromagnetic", "kind_of_order_is_decided_in_this_method": false}, "notes_on_the_results": {"notes": ["The DFT code has no result, since this run didn't finish.", "The remaining notes are on the crystal's structure and ground state.", "The magnetic order is undecided, since the lowest states are too close to rank with confidence.", "The ground state's Fermi level lies less than 0.1 eV above a gap of about 0.5 eV, with 2 electrons between them for every 22 atoms, and less than 0.1 eV below a gap of about 0.5 eV, with 2 holes between them for every 22 atoms.", "With an open 4f shell on Yb, the crystal may really have a gap: in our tests r²SCAN left none in NaYbS₂, to which HSE06 gave 2.2 eV."]}, "run_times": {"this_calculation": ["r²SCAN single point with density of states, with its SCF unconverged, 3 runs (22 atoms, 1,352-point k-mesh for the density of states, spin-polarised): from 5.2 min (245 k-points) to 20 min (847 k-points) on 16 vCPUs (AMD EPYC), summing to 37 min.", "r²SCAN single point with density of states (22 atoms, 245 k-points, 1,352-point k-mesh for the density of states, spin-polarised): 34 min on 32 vCPUs (Intel Xeon).", "r²SCAN single point with density of states, out of memory (22 atoms, 847 k-points, 1,352-point k-mesh for the density of states, spin-polarised): 3 s on 32 vCPUs (AMD EPYC).", "Together these used 28 vCPU-hours."]}}